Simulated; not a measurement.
{"formula": "TiFeAs", "space_group": "Pnma", "property": "relaxed structure and formation energy", "method": {"name": "r²SCAN", "program": "dft", "known_error": "On magnetic metals in our tests, it missed measured formation enthalpies by 0.08 eV per atom and volumes by 2% on average. Its competing phases and elements may have used any of our builds. Put on one zero, their energies agreed within 0.13 meV per atom in nine of ten, but about one magnetic run in fifty ended in another state."}, "notes": ["A learned potential took the relaxation's first steps, and DFT finished it. No distortion of lower symmetry was looked for, except any that an order of spins or orbitals brings, so the crystal may be unstable against one.", "The hull is built from a list of measured and predicted phases of these elements, in the same method. Most of those were relaxed by a learned potential and then loosely by DFT, which in a few left the potential's cell as it was.", "In our tests the cohesive energies of 22 transition metals missed by 0.4 eV per atom on average, and a compound carries its elements' errors in proportion.", "The states at the Fermi level are averaged over about 0.1 eV.", "r²SCAN puts the magnetic metals Cr, Fe and Co too low in energy beside many of their compounds, so one that has been made can seem unstable, most of all where that element is among its competing phases. In our tests, the formation energies of CoSb, Co₂P, Zr₂Co, HfCo₂, FeGe, FeSi and Cr₃Si lay about 0.1 to 0.2 eV per atom above measured ones, but those of Pt's alloys with Cr or Fe (CrPt₃, FePt, FePt₃ and Fe₃Pt) lay about as far below.", "r²SCAN can give a metal moments that are too large, or that the real one lacks, and can choose the wrong order."], "structure": {"cell": {"a": 6.328, "b": 3.553, "c": 7.541}, "sites": [["Ti", "4c", 0.0441, 0.25, 0.1658], ["Fe", "4c", 0.1296, 0.25, 0.5584], ["As", "4c", 0.2512, 0.25, 0.863]], "relaxed_in": "r²SCAN", "before_relaxation": {"source": "a calculated one from the Open Quantum Materials Database", "space_group": "Pnma", "cell": {"a": 6.153, "b": 3.779, "c": 6.992}, "sites": [["Ti", "4c", 0.0214, 0.25, 0.1879], ["Fe", "4c", 0.147, 0.25, 0.5595], ["As", "4c", 0.2685, 0.25, 0.8799]]}}, "values": {"formation_energy_eV_per_atom": -0.669, "energy_above_hull_meV_per_atom": 38, "cohesive_energy_eV_per_atom": 4.74, "band_gap_eV": 0.0, "states_at_fermi_level_per_eV_per_atom": 0.5, "unenhanced_sommerfeld_coefficient_mJ_per_K2_per_mol_of_atoms": 1.18, "density_g_per_cm3": 7.0, "volume_Å3_per_atom": 14.13, "magnetic_order": "antiferromagnetic", "kind_of_order_is_decided_in_this_method": true, "net_moment_μB_per_formula_unit": 0.0, "dimensions_of_bonding": 3, "is_polar": false, "nearest_neighbours_Å": {"Fe–As": 2.42, "Ti–As": 2.59}, "neighbours": {"Ti": "5 As (2 at 2.59, 1 at 2.63 and 2 at 2.65 Å), 6 Fe at 2.84 to 3.12 Å and 4 Ti (2 at 3.12 and 2 at 3.41 Å)", "Fe": "4 As (1 at 2.42, 2 at 2.43 and 1 at 2.47 Å), 2 Fe at 2.57 Å and 6 Ti at 2.84 to 3.12 Å [FeAs₄ tetrahedron, angles 94 to 118°]", "As": "4 Fe (1 at 2.42, 2 at 2.43 and 1 at 2.47 Å) and 5 Ti (2 at 2.59, 1 at 2.63 and 2 at 2.65 Å)"}, "lowest_mixture_of_other_formulas": [{"formula": "TiAs", "space_group": "P6_3/mmc", "share_of_atoms": 0.667, "formation_energy_eV_per_atom": -1.06, "structure_is_from": "the Materials Project"}, {"formula": "Fe", "share_of_atoms": 0.333}], "energy_above_that_mixture_meV_per_atom": 38}, "notes_on_the_results": {"notes": ["Through its 5 As, Ti shares edges with 6 Ti and 6 Fe, and corners with 8 Ti (Ti–As–Ti 137 to 140°) and 8 Fe. Through its 4 As, Fe shares edges with 6 Ti and 2 Fe, and corners with 8 Ti and 8 Fe (Fe–As–Fe 94 to 132°).", "The formation energy is relative to ω-Ti (lower in r²SCAN than its usual form), ferromagnetic bcc Fe and black As (not its usual form).", "Another structure of this formula, one from the Materials Project in space group P-62m, lies 10 meV per atom below the crystal. That structure has a formation energy of −0.678 eV per atom and 13.9 Å³ per atom, and is listed with 9 atoms in its primitive cell. On its own mesh of k-points, that structure's gap is zero in r²SCAN (a full calculation may find another magnetic order, and a gap that differs by about 1 eV). The Materials Project or the COD lists a sample in that space group."]}, "run_times": {"relaxation_and_ground_state": ["The learned potential PET-OMat, first guess at the structure, which DFT may not use (12 atoms): 8 s on 4 vCPUs (AMD EPYC).", "r²SCAN single point, 10 runs (12 atoms): from 22 s (200 k-points, light settings) to 88 s (224 k-points, spin-polarised, light settings) on 4 vCPUs (Intel Xeon), summing to 7.7 min.", "r²SCAN single point, 13 runs (spin-polarised): from 11 s (24 atoms, 120 k-points, light settings) to 44 s (12 atoms, 540 k-points) on 16 vCPUs, summing to 5.4 min.", "r²SCAN relaxation, 5 runs (12 atoms, spin-polarised): from 13 s (240 k-points, 4 steps) to 34 s (240 k-points, 6 steps) on 16 vCPUs, summing to 1.7 min.", "r²SCAN single point, 2 runs (12 atoms, spin-polarised, light settings): 2.6 min (224 k-points) and 2.8 min (240 k-points) on 4 vCPUs (Intel Xeon).", "r²SCAN single point with band energies (12 atoms, 540 k-points, bands at 374 k-points, spin-polarised): 61 s on 16 vCPUs (Intel Xeon).", "Together these used 3.0 vCPU-hours."]}}